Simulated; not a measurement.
{"subject": "Diffusion of one Bi adatom on bare C54-TiSi₂(001)", "series": ["Adatoms on bare C54-TiSi₂(001), in which the adatom changes", "Bi adatoms on bare faces of compounds and semiconductors, in which the substrate changes"], "substrate": "The cell has Ti₃₂Si₆₄ and one adatom, in 12.55 × 12.62 Å at 98°, and is 22.0 Å high. The slab was cut from the bulk crystal, with 4 atomic layers. The lowest 2 are held at the bulk's places. Its lattice constants are r²SCAN+rVV10's. This four-layer slab takes a slight (2×1) distortion, which is calculated and not a measured one. This clean face is only metastable. The clean slab was relaxed in each semilocal method, also from one random shake, which found nothing lower by over 0.02 eV.", "method": {"r²SCAN+rVV10": "Plane-wave PAW in the DFT code, with a cutoff of 450 eV (the middle of a smooth one), 3 × 3 k-points centred on Γ, Gaussian smearing of 0.15 eV extrapolated to zero, and a dipole correction. Sites and saddles were run without spin, unless a test of each found a lower magnetic state. Each site and saddle is converged to 0.03 eV/Å on DFT's own forces, and each saddle's DFT curvature along its path is negative or nearly zero, unless a doubt says otherwise. Forces had an SCF tolerance of 1e-6 eV an atom, which is looser than the default. Each energy had the default, and the program's search for lower electronic states.", "rev-vdW-DF2": "Converged in the same way in the same cell, with a cutoff of 420 eV. Its points began at r²SCAN+rVV10's, and it had no search of its own for other sites or paths.", "RPBE": "Converged in the same way in the same cell, with a cutoff of 420 eV. Its points began at r²SCAN+rVV10's, and it had no search of its own for other sites or paths.", "search": "The learned potential PET-MAD-S v1.6.0, corrected to this case's 41 r²SCAN+rVV10 points, proposed the structures. From 14 unlike places it found 5 sites and traced 5 paths between sites. Exchange with the surface's atoms isn't covered. Every energy here is DFT's, but which sites a saddle joins, and the stability of each point in other directions, rest on that corrected potential.", "left_out": "The energies have no zero-point or thermal part, and no spin–orbit coupling. The cell is neutral, and the surface has no defects but those named."}, "known_errors": ["Against 87 measured barriers on flat faces, mostly of metals, r²SCAN+rVV10's median error is 26% (0.08 eV), more often too high than too low, which misses our mark of 20%. Between cases that share an adatom or a substrate and differ by over 0.1 eV, it has the right order in 169 of 186 pairs, with a mean error of 47% of the mean difference. The measurements have errors too, and those of different laboratories sometimes differ severalfold. Only 9 of them aren't on metals (Ge(001), Si(001), TiO2(110), graphene), and there the median error is 31% (0.09 eV), or 26% in PBEsol.", "Against 26 measured adsorption energies of metal atoms, nearly all on metals, r²SCAN+rVV10's median error is 26% (0.53 eV; always guessing the measured median gives 15%), and it binds too strongly in 21. That misses our mark of 10%.", "A harder search from other starts, begun on another potential, was made for 19 random cases of this sort (4 slower ones, on the less symmetric faces above all, had not ended, and may do worse). It changed 1 of 18 barriers by over 0.03 eV (+0.12 eV), and 3 more had a value in only one of the searches. Rearranged structures are only met by chance, and it met one over 0.1 eV below the usual search's lowest in 4 of those cases. In one its lowest site was 0.1 eV (3%) lower.", "Thicker or wider slabs of this sort weren't tried with an adatom."], "meanings": "An adsorption energy is from the clean slab and the free atom, and is negative where the atom binds. A barrier for hopping is the highest saddle on the lowest route that was found from the adatom's lowest site to a copy of it, less that site's energy. A structure counts as rearranged, and not as a site, if an atom of the slab has left its place, or if the adatom lies over 2 Å below where it would touch the slab from above (by covalent radii).", "energies_eV": {"barrier for hopping, in the easiest direction": {"r²SCAN+rVV10": 0.917, "rev-vdW-DF2": 0.759, "RPBE": 0.74}, "barrier for hopping, in any other direction": {"r²SCAN+rVV10": 1.085, "rev-vdW-DF2": 0.885, "RPBE": 0.831}, "adsorption energy": {"r²SCAN+rVV10": -3.667, "rev-vdW-DF2": -3.738, "RPBE": -3.003}}, "agreement_between_methods": ["The barrier for hopping spans 0.177 eV among these 3 methods, or 22% of their mean size.", "The adsorption energy spans 0.735 eV among these 3 methods, or 21% of their mean size.", "They agree on the sign of each energy that more than one of them gives."], "rates_per_second": {"about": "At 25, 100, 250 and 400 °C, for crossing one copy of that saddle from the site that its barrier counts from, by transition-state theory with no tunnelling or recrossing. Every method takes r²SCAN+rVV10's prefactors, which treat the adatom alone, on a held slab, as a quantum harmonic oscillator. The prefactors haven't been checked against measurements, and an error of 0.1 eV in a barrier changes a rate 49-fold at 25 °C and 5.6-fold at 400 °C.", "hopping, in the easiest direction": {"prefactor": "1.9e12, 1.9e12, 1.9e12, 1.9e12 (from vibrations of 1.4, 2.6 and 3.5 THz at the site, and 1.9 and 3.4 THz across the saddle)", "r²SCAN+rVV10": "5.9e-4, 7.7e-1, 2.7e3, 2.6e5", "rev-vdW-DF2": "2.8e-1, 1.1e2, 9.1e4, 3.9e6", "RPBE": "5.8e-1, 1.9e2, 1.4e5, 5.4e6", "fastest_over_slowest": "9.8e2, 2.5e2, 51, 21"}, "hopping, in any other direction": {"prefactor": "1.8e12, 1.8e12, 1.8e12, 1.8e12 (from vibrations of 1.4, 2.6 and 3.5 THz at the site, and 2.0 and 3.4 THz across the saddle)", "r²SCAN+rVV10": "8.3e-7, 4.0e-3, 6.4e1, 1.4e4", "rev-vdW-DF2": "2.0e-3, 2.0e0, 5.4e3, 4.3e5", "RPBE": "1.6e-2, 1.1e1, 1.8e4, 1.1e6", "fastest_over_slowest": "2.0e4, 2.7e3, 2.8e2, 80"}}, "routes_in_r²SCAN+rVV10": {"barrier for hopping, in the easiest direction": "On the corrected potential the route has 2 moves, of 2.4 and 2.4 Å, and advances by (-3.6, 3.1) Å.", "barrier for hopping, in any other direction": "On the corrected potential the route has 6 moves, of 2.4, 2.3, 2.5, 2.5, 2.3 and 2.4 Å, and advances by (1.8, 9.4) Å."}, "sites_and_saddles_in_r²SCAN+rVV10": {"lowest site": {"nearest_neighbours_A": "2 Si at 2.64, 2 Ti at 3.16", "height_over_the_clean_slab's_outermost_atom_A": 2.05, "most_displaced_atom_of_the_slab": "Si, by 0.32 Å", "adatom's_Bader_charge_e": -0.35, "adatom's_Hirshfeld_moment_muB": 0.0, "change_in_the_work_function_eV": 0.04, "atoms_around_the_adatom_A": "Bi 0.00 0.00 0.00; Si 1.68 -0.33 -2.01; Si -1.68 0.33 -2.01; Ti -0.51 -2.31 -2.09; Ti 0.51 2.31 -2.09; Si -3.24 -1.66 -2.12; Si 3.24 1.66 -2.12; Si 2.42 -2.80 -2.11; Si -2.43 2.80 -2.10"}, "saddle of the hop in the easiest direction": {"energy_over_the_lowest_site_eV": 0.917, "nearest_neighbours_A": "1 Si at 2.61, 1 Ti at 2.85", "height_over_the_clean_slab's_outermost_atom_A": 2.18, "most_displaced_atom_of_the_slab": "Si, by 0.32 Å", "adatom's_Bader_charge_e": -0.28, "adatom's_Hirshfeld_moment_muB": 0.0, "change_in_the_work_function_eV": 0.13, "adatom's_rough_share_of_the_motion_along_the_path": 0.86, "atoms_around_the_adatom_A": "Bi 0.00 0.00 0.00; Si 0.91 0.96 -2.25; Ti -1.24 -1.23 -2.26; Si 1.48 -1.65 -2.09; Si -2.17 1.60 -2.05; Ti -0.17 3.46 -2.22; Ti 3.49 0.31 -2.28"}, "saddle of the hop in another direction": {"energy_over_the_lowest_site_eV": 1.085, "nearest_neighbours_A": "1 Si at 2.59, 1 Ti at 2.83", "height_over_the_clean_slab's_outermost_atom_A": 2.16, "most_displaced_atom_of_the_slab": "Si, by 0.48 Å", "adatom's_Bader_charge_e": -0.29, "adatom's_Hirshfeld_moment_muB": 0.0, "change_in_the_work_function_eV": 0.17, "adatom's_rough_share_of_the_motion_along_the_path": 0.88, "atoms_around_the_adatom_A": "Bi 0.00 0.00 0.00; Si -1.33 0.27 -2.21; Ti 1.70 -0.31 -2.24; Si -0.04 -2.39 -2.14; Si 0.65 2.78 -1.84; Ti -2.81 -1.93 -2.20; Ti -1.99 2.89 -2.22"}, "other site 1": {"energy_over_the_lowest_site_eV": 0.082, "nearest_neighbours_A": "1 Si at 2.63, 1 Si at 2.64, 1 Ti at 3.12, 1 Ti at 3.14", "height_over_the_clean_slab's_outermost_atom_A": 1.99, "most_displaced_atom_of_the_slab": "Si, by 0.44 Å", "adatom's_Bader_charge_e": -0.36, "adatom's_Hirshfeld_moment_muB": 0.0, "change_in_the_work_function_eV": 0.03, "atoms_around_the_adatom_A": "Bi 0.00 0.00 0.00; Si -1.21 -1.16 -2.03; Si 1.35 1.11 -1.98; Ti -1.83 1.52 -2.03; Ti 1.76 -1.64 -2.02; Si -0.07 3.58 -2.05"}, "other site 2": {"energy_over_the_lowest_site_eV": 0.458, "nearest_neighbours_A": "2 Si at 2.67, 1 Ti at 3.24, 1 Ti at 3.25", "height_over_the_clean_slab's_outermost_atom_A": 2.24, "most_displaced_atom_of_the_slab": "Si, by 0.25 Å", "adatom's_Bader_charge_e": -0.38, "adatom's_Hirshfeld_moment_muB": 0.0, "change_in_the_work_function_eV": 0.14, "atoms_around_the_adatom_A": "Bi 0.00 0.00 0.00; Si 0.48 -1.41 -2.21; Si -0.49 1.41 -2.21; Ti 2.23 0.73 -2.24; Ti -2.23 -0.73 -2.24; Si -1.38 -3.21 -2.34; Si 1.38 3.21 -2.34"}}, "clean_surface": {"work_function_eV": {"r²SCAN+rVV10": 3.84, "rev-vdW-DF2": 4.03, "RPBE": 3.66}, "top_layer's_d_band_centre_from_the_Fermi_level_eV": {"r²SCAN+rVV10": {"Ti": 1.0}}}, "free_atom": {"moment_muB": {"r²SCAN+rVV10": 3.0, "rev-vdW-DF2": 3.0, "RPBE": 3.0}}, "run_times": ["r²SCAN+rVV10 relaxation of a clean slab (96 atoms): 609 s on 16 vCPUs (AMD EPYC).", "search for sites and paths on the learned potential PET-MAD-S v1.6.0 (97 atoms): 328 s on 8 vCPUs (Intel Xeon).", "r²SCAN+rVV10 single points that steer the search in the DFT code, 4 runs (97 atoms): 16 to 22 s each on one H100.", "search for sites and paths on the learned potential PET-MAD-S v1.6.0, corrected to the DFT points so far, 4 runs (97 atoms): 152 to 435 s each on 8 vCPUs (AMD EPYC, Intel Xeon).", "r²SCAN+rVV10 points that settle a minimum, and its search for lower states, in the DFT code, 3 runs (97 atoms): 48 to 54 s each on one H100.", "r²SCAN+rVV10 points that settle a saddle, and its search for lower states, in the DFT code, 4 runs (97 atoms): 50 to 92 s each on one H100.", "r²SCAN+rVV10 single point of a clean slab, with the search for lower states, in the DFT code (96 atoms): 622 s on 16 vCPUs (AMD EPYC).", "r²SCAN+rVV10 states of a free atom in the DFT code (1 atoms): 44 s on 8 vCPUs (AMD EPYC).", "r²SCAN+rVV10 single points for the adatom's vibrations in the DFT code, 3 runs (97 atoms): 24 to 39 s each on one H100.", "rev-vdW-DF2 relaxation of a clean slab, 2 runs (96 atoms): 63 to 347 s each on 16 vCPUs (AMD EPYC).", "rev-vdW-DF2 single point of a clean slab, with the search for lower states, in the DFT code (96 atoms): 359 s on 16 vCPUs (AMD EPYC).", "rev-vdW-DF2 states of a free atom in the DFT code (1 atoms): 22 s on 8 vCPUs (AMD EPYC).", "rev-vdW-DF2 points that settle a minimum, and its search for lower states, in the DFT code, 2 runs (97 atoms): 39 to 49 s each on one H100.", "rev-vdW-DF2 points that settle a saddle, and its search for lower states, in the DFT code, 3 runs (97 atoms): 44 to 124 s each on one H100.", "RPBE relaxation of a clean slab, 2 runs (96 atoms): 68 to 355 s each on 16 vCPUs (AMD EPYC).", "RPBE single point of a clean slab, with the search for lower states, in the DFT code (96 atoms): 402 s on 16 vCPUs (AMD EPYC).", "RPBE states of a free atom in the DFT code (1 atoms): 14 s on 8 vCPUs (AMD EPYC).", "RPBE points that settle a minimum, and its search for lower states, in the DFT code, 2 runs (97 atoms): 34 to 46 s each on one H100.", "RPBE points that settle a saddle, and its search for lower states, in the DFT code, 3 runs (97 atoms): 51 to 84 s each on one H100."]}